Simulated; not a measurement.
{"formula": "NbRhSi", "space_group": "Pnma", "property": "surface energy and work function", "of": {"face": "(1 0 0)", "terminations": ["Rh, with Si at 0.55 Å beneath it as cut", "Nb, with Nb at 0.32 Å beneath it as cut"]}, "method": {"name": "r²SCAN on a slab", "program": "dft", "known_error": "In our r²SCAN tests, work functions were 0.2 eV too low on average and up to 0.7 (37 faces of 16 crystals), and five elements' mean surface energies within 21% of measurement; compounds' are untested."}, "notes": ["The surface stress is rough: in our test on one face of a metal, it went from 0.8 to 1.9 N/m with the mesh and the thickness.", "The cut breaks 21.9 Nb–Rh (2.90 to 2.99 Å), 18.3 Nb–Si (2.68 to 2.73 Å), 7.3 Nb–Nb (3.40 Å), 7.3 Rh–Rh (2.79 Å) and 7.3 Rh–Si (2.45 Å) bonds per nm², for the two new faces together.", "The slab's two sides differ, so its energy and stress are their means, and any pair of numbers is in the order of the terminations.", "The slab is bare and stoichiometric. A learned potential (PET-OMat) chose its cut and starting positions, from which r²SCAN relaxed it, with its middle held. A reconstruction may have been missed, and no other thickness was tried."], "structure": {"cell": {"a": 6.413, "b": 3.747, "c": 7.306}, "sites": [["Nb", "4c", 0.025, 0.25, 0.1736], ["Rh", "4c", 0.1444, 0.25, 0.563], ["Si", "4c", 0.2693, 0.25, 0.8758]], "relaxed_in": "r²SCAN", "starting_structure": "a measured one from the Crystallography Open Database", "slab": {"atoms": 24, "thickness_A": 12.8, "surface_cell": {"a": 3.75, "b": 7.31, "gamma": 90.0}}}, "values": {"mean_surface_energy_J_per_m2": 2.95, "work_function_eV": [4.79, 3.87], "mean_tensile_surface_stress_averaged_over_directions_N_per_m": 3.1, "outer_atoms_move_out_from_slab_middle_A": [{"Rh": -0.18}, {"Nb": -0.16}]}, "ground_state": {"method": "r²SCAN", "program": "dft", "energy_above_hull_meV_per_atom": 0, "magnetic_order": "none"}, "notes_on_the_results": {"notes": ["Another cut of this face gives 2.96 J/m², as the mean of its two sides."]}, "run_times": {"this_property": ["The learned potential PET-OMat, first guess at the structure, which DFT may not use (12 atoms): 10 s on 4 vCPUs (AMD EPYC).", "The learned potential PET-OMat, screening and relaxations of candidate slabs, 3 runs (at most 112 atoms): from 37 s (1 face) to 2.5 min (13 faces) on 16 vCPUs (Intel Xeon), summing to 3.9 min.", "r²SCAN relaxation in a fixed cell, 5 runs (cell with vacuum): from 30 s (24 atoms, 60 k-points, 5 steps) to 89 s (48 atoms, 25 k-points, 7 steps) on 16 vCPUs (AMD EPYC), summing to 4.5 min.", "r²SCAN single point, 9 runs: from 13 s (12 atoms, 1,215 k-points) to 2.4 min (48 atoms, 64 k-points, cell with vacuum) on 16 vCPUs (AMD EPYC), summing to 7.1 min.", "Together these used 4.2 vCPU-hours.", "These runs were for 5 cuts of its faces together."]}}